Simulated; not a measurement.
{"formula": "NaCa2LaO4", "space_group": "P2/m", "property": "relaxed structure and formation energy", "method": {"name": "r²SCAN", "program": "dft", "known_error": "On oxides and halides in our tests, it missed measured formation enthalpies by 0.07 eV per atom and volumes by 1% on average. Its competing phases and elements may have used any of our builds. Put on one zero, their energies agreed within 0.13 meV per atom in nine of ten, but about one magnetic run in fifty ended in another state."}, "notes": ["A learned potential took the relaxation's first steps, and DFT finished it. No distortion of lower symmetry was looked for, except any that an order of spins or orbitals brings, so the crystal may be unstable against one.", "The hull is built from a list of measured and predicted phases of these elements, in the same method. Most of those were relaxed by a learned potential and then loosely by DFT, which in a few left the potential's cell as it was.", "A label such as Ca1 counts that element's sites, in the structure's order.", "The formation energy is relative to bcc Na, fcc Ca, double hcp La and O₂ molecules.", "Our list of phases has no other structure of this formula, so none was compared.", "The gap in r²SCAN is typically 20 to 30% too narrow, by our tests."], "values": {"formation_energy_eV_per_atom": -3.003, "energy_above_hull_meV_per_atom": 51, "cohesive_energy_eV_per_atom": 5.57, "band_gap_eV": 3.22, "gap_is_direct": false, "least_direct_gap_eV": 3.32, "density_g_per_cm3": 4.32, "volume_Å3_per_atom": 14.7, "magnetic_order": "none", "dimensions_of_bonding": 3, "is_polar": false, "nearest_neighbours_Å": {"Ca–O": 2.36, "La–O": 2.39, "Na–O": 2.44}, "neighbours": {"Na": "6 O (2 at 2.44 and 4 at 2.57 Å) [NaO₆ octahedron, angles 86 to 94°]", "Ca1": "6 O (2 at 2.41 and 4 at 2.47 Å) [CaO₆ octahedron]", "Ca2": "6 O (2 at 2.36 and 4 at 2.39 Å) [CaO₆ octahedron, angles 85 to 95°]", "La": "6 O (2 at 2.39 and 4 at 2.48 Å) [LaO₆ octahedron, angles 86 to 94°]", "O1": "3 Ca (1 at 2.36 and 2 at 2.47 Å), 1 Na at 2.44 Å and 2 La at 2.48 Å", "O2": "3 Ca (2 at 2.39 and 1 at 2.41 Å), 1 La at 2.39 Å and 2 Na at 2.57 Å"}, "shortest_distances_of_other_pairs_Å": {"Na–La": 3.42, "Ca–Ca": 3.42, "Na–Ca": 3.47, "Ca–La": 3.47, "Na–Na": 3.52, "La–La": 3.52}, "lowest_mixture_of_other_formulas": [{"formula": "CaO", "space_group": "Fm-3m", "share_of_atoms": 0.5, "formation_energy_eV_per_atom": -3.219, "structure_is_from": "the Materials Project"}, {"formula": "NaLaO2", "space_group": "I4_1/amd", "share_of_atoms": 0.5, "formation_energy_eV_per_atom": -2.89, "structure_is_from": "the Materials Project"}], "energy_above_that_mixture_meV_per_atom": 51}, "structure": {"cell": {"a": 5.864, "b": 3.517, "c": 5.993, "beta": 107.93}, "sites": [["Na", "1a", 0, 0, 0], ["Ca", "1f", 0, 0.5, 0.5], ["Ca", "1g", 0.5, 0, 0.5], ["La", "1e", 0.5, 0.5, 0], ["O", "2m", 0.2536, 0, 0.7449], ["O", "2n", 0.2695, 0.5, 0.2673]], "relaxed_in": "r²SCAN", "before_relaxation": {"source": "a calculated one from the Alexandria database", "space_group": "P2/m", "cell": {"a": 5.911, "b": 3.546, "c": 6.023, "beta": 107.71}, "sites": [["Na", "1a", 0, 0, 0], ["Ca", "1f", 0, 0.5, 0.5], ["Ca", "1g", 0.5, 0, 0.5], ["La", "1e", 0.5, 0.5, 0], ["O", "2m", 0.2553, 0, 0.7466], ["O", "2n", 0.2708, 0.5, 0.2664]]}}, "notes_on_the_results": {"notes": ["Through its 6 O, Na shares edges with 2 Na, 6 Ca and 4 La, and corners with 6 Ca. Through its 6 O, Ca1 shares edges with 4 Na, 6 Ca and 2 La, and corners with 6 La. Through its 6 O, Ca2 shares edges with 2 Na, 6 Ca and 4 La, and corners with 6 Na. Through its 6 O, La shares edges with 4 Na, 6 Ca and 2 La, and corners with 6 Ca.", "No moments survive from a start with parallel spins.", "The band gap is indirect, from the zone-boundary point k = (0.5, 0.5, −0.5) to Γ. The least direct gap lies at Γ. Here k is in the reciprocal axes of the conventional cell."]}, "run_times": {"relaxation_and_ground_state": ["The learned potential PET-MAD, first guess at the structure, which DFT may not use (8 atoms): 9 s on 4 vCPUs (AMD EPYC).", "r²SCAN single point, 2 runs (8 atoms): 12 s (80 k-points, spin-polarised) and 15 s (336 k-points) on 4 vCPUs (Intel Xeon).", "r²SCAN relaxation (8 atoms, 80 k-points, 5 steps): 11 s on 4 vCPUs (Intel Xeon).", "r²SCAN single point with band energies, 2 runs (8 atoms, 80 k-points): 8 s (bands at 36 k-points) and 16 s (bands at 163 k-points) on 4 vCPUs (Intel Xeon).", "Together these used 4.7 vCPU-minutes."]}}